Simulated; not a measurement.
{"formula": "Ca2HfS4", "space_group": "Cmmm", "property": "surface energy and band edges", "of": {"face": "(2 0 1)", "termination": "S, with Ca2HfS2 at 0.20 Å beneath it as cut"}, "method": {"name": "r²SCAN on a slab, with HSE06 for the band edges that are marked so", "program": "dft", "known_error": "In our tests on ten faces, ionisation energies were on average 0.4 eV off in HSE06 and 0.8 in r²SCAN, and up to 1.1 and 1.7 too low (MgO), and seven faces' affinities 0.3 and 0.4 eV off on average, and up to 0.9 and 1.2; the surface energy is untested."}, "notes": ["The cut breaks 6.4 Ca–S (2.80 Å) and 3.2 Hf–S (2.59 Å) bonds per nm², for the two new faces together.", "The slab is bare and stoichiometric. A learned potential (PET-OMat) chose its cut and starting positions, from which r²SCAN relaxed it, with its middle held. A reconstruction may have been missed.", "The values leave out spin–orbit coupling.", "The remaining notes are on the crystal's structure and ground state.", "The gap in r²SCAN is typically 20 to 30% too narrow, by our tests."], "values": {"surface_energy_J_per_m2": 0.45, "ionisation_energy_eV": 5.47, "electron_affinity_eV": 3.39, "ionisation_energy_hse06_eV": 5.82, "electron_affinity_hse06_eV": 3.17, "gap_at_face_eV": 2.08, "tensile_surface_stress_averaged_over_directions_N_per_m": 0.5, "outer_atoms_move_out_from_slab_middle_A": {"S": -0.07}}, "structure": {"cell": {"a": 8.13, "b": 11.184, "c": 3.828}, "sites": [["Ca", "4e", 0.25, 0.25, 0], ["Hf", "2c", 0.5, 0, 0.5], ["S", "4g", 0.286, 0, 0], ["S", "4j", 0, 0.2713, 0.5]], "relaxed_in": "r²SCAN", "starting_structure": "a guess, made by putting other elements into another crystal's structure, and relaxing or resizing it with learned potentials", "slab": {"atoms": 42, "thickness_A": 16.7, "surface_cell": {"a": 7.9, "b": 7.9, "gamma": 90.1}}}, "ground_state": {"method": "r²SCAN", "program": "dft", "energy_above_hull_meV_per_atom": 4, "magnetic_order": "none"}, "run_times": {"this_property": ["The learned potential PET-OMat, first guess at the structure, which DFT may not use (7 atoms): 6 s on 4 vCPUs (AMD EPYC).", "The learned potential PET-OMat, screening and relaxations of candidate slabs, 3 runs (at most 128 atoms): from 35 s (1 face) to 3.2 min (13 faces) on 16 vCPUs, summing to 4.5 min.", "r²SCAN relaxation in a fixed cell, 8 runs (cell with vacuum): from 15 s (21 atoms, 10 k-points, 4 steps) to 35 s (56 atoms, 5 k-points, 4 steps) on 16 vCPUs, summing to 3.1 min.", "r²SCAN single point, 13 runs: from 8 s (7 atoms, 81 k-points) to 55 s (28 atoms, 18 k-points, cell with vacuum) on 4 vCPUs (AMD EPYC), summing to 5.4 min.", "r²SCAN single point, 4 runs (cell with vacuum): from 15 s (42 atoms, 9 k-points) to 29 s (56 atoms, 12 k-points) on 16 vCPUs (AMD EPYC), summing to 85 s.", "r²SCAN single point with band energies, 4 runs (cell with vacuum): from 29 s (28 atoms, 18 k-points, bands at 26 k-points) to 74 s (56 atoms, 12 k-points, bands at 21 k-points) on 16 vCPUs (AMD EPYC), summing to 3.0 min.", "r²SCAN single point with band energies, 2 runs (7 atoms, 54 k-points, bands at 1 k-point): 7 s each on 4 vCPUs (AMD EPYC).", "HSE06 single point with band energies (7 atoms, 54 k-points, bands at 1 k-point): 12 s on 16 vCPUs (AMD EPYC).", "HSE06 single point, 4 runs (cell with vacuum): from 33 s (28 atoms, 4 k-points) to 2.6 min (42 atoms, 4 k-points) on 16 vCPUs, summing to 4.5 min.", "Together these used 4.9 vCPU-hours.", "These runs were for 4 cuts of its faces together."]}}